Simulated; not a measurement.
{"step": "Ta(CH3O)* + H* → Ta* + CH3OH*", "face": "TaSi₂(10-12)", "about": "Part of a network of reactions for the thermal atomic layer deposition of TaSi2 on itself. The slab was cut from the crystal at rev-vdW-DF2's lattice (a = 4.800, c = 6.586 Å), and is 7.6 Å thick, with its lowest 52% of atoms held and Si outermost. In rev-vdW-DF2 it had the lowest surface energy of 24 endings of 6 low-index faces that aren't polar, each in its smallest cell, at chemical potentials midway between those of the film's equilibria with its two neighbouring solids. In rev-vdW-DF2's tests of this slab with Cl, CO and an adatom, a finer k-mesh than the energies' moved an energy of adsorption by up to 0.009 eV (0.6%), a wider cell (where the site was the same) by 0.01 eV (0.7%), and more held layers by 0.06 eV (3.8%), where the percentages are of those energies' mean size.", "method": "Plane-wave PAW DFT in our DFT code. rev-vdW-DF2 made the structures and vibrations, from starts that learned potentials proposed, and r²SCAN+rVV10, optB88-vdW and RPBE are single points on those structures. optB88-vdW is close kin to rev-vdW-DF2, so their agreement shows little, and RPBE has no dispersion, so it binds large fragments too weakly. A star marks what is adsorbed. Each fragment is alone in its cell on a clean face, where a film that grows is crowded and rough. Energies are electronic, with no zero-point energy unless they say so. The slab is Ta27Si60, with its lowest 45 atoms held, in a cell of 1.53 nm² by 25 Å, with a dipole correction. Its k-mesh is 2×2 shifted for structures and 3×3 shifted for energies, which are extrapolated from a Gaussian smearing of 0.2 eV. Each energy had a search for lower electronic states. rev-vdW-DF2's also tested for a magnet, and the other methods have spin only where it found one. Wavenumbers are with the slab held still, so by the reduced mass the stretch of a bond to one of its atoms is too low, by up to about half where that atom is much the lighter. Reactants and products are each at their lowest found, and apart, from runs that aren't among those timed here. Atoms count as bonded within 1.22 times the sum of their covalent radii plus 0.1 Å, and hollows of different stacking aren't told apart.", "search": "The learned potential PET-MAD began 18 scans and 40 guesses with the bonds half made, and refined the lowest, which it also tried at 24 other places. Another learned potential climbed from 32 copies of the lowest tops. DFT tried 1 of the lowest paths, and a lower one may exist. Moves between sites and conformers are taken to be faster than the step. One calculator jumped between all these structures, which is the likely cause of any warning on its trajectory's energy.", "known_errors": ["Against 15 barriers of small molecules on Ru, Rh, Ir and NiAl, derived from measurements (three are those of functionals that match molecular beams, one of them RPBE), the mean absolute error was 0.41 eV (46% of the mean size) in rev-vdW-DF2, 0.50 (55%) in r²SCAN+rVV10, 0.35 (39%) in optB88-vdW and 0.16 (18%) in RPBE. On average rev-vdW-DF2 put the 7 from the gas 0.56 eV (77%) too low, the 5 splittings on the surface 0.29 eV (31%) too low and the 3 recombinations 0.28 eV (22%) too high. In rev-vdW-DF2, 29 differences between them of over 0.2 eV (0.87 on average) were 58% off, and 86% had the right sign. So rev-vdW-DF2 missed our pass mark (0.2 eV and 25%, with differences under 50% off and 85% right in sign). RPBE met it. Trends between faces are barely tested. No measured case had a halogen, a precursor or a large ligand, or was on Mo or a silicide.", "In all 26 whole reactions that were checked against tabulated enthalpies (of metal halides, carbonyls and RuO₄), all four methods put the way from the gaseous precursor to the film too far uphill, by a mean 1.6 to 1.9 eV a molecule (47% to 57% of the mean size). Their spread doesn't show this error, and how it's shared among the steps is unknown.", "A random 162 steps were searched again on PET-MAD alone, about three times as hard and from another seed. In rev-vdW-DF2 its top was over 0.1 eV lower (about 14% of a typical barrier) in 24, and that much higher in 11. Only 10 of the lower ones were converged saddles that lead to the products, and those were at most 0.5 eV lower.", "As a test of the program alone, VASP made r²SCAN+rVV10 single points on the same structures for 1099 steps of smaller fragments without spin. Its barriers differed from our DFT code's by a mean 0.004 eV (0.6% of their mean size), and by at most 0.03."], "outcome": "The top is a saddle that was converged on DFT's forces, with a negative curvature along its mode. DFT relaxations from its two sides gave the structures before and after it. Those could stop at 0.05 eV/Å, so either may be a shelf and no true minimum. It's the highest point of a path of several stages, not all of which DFT followed.", "top_above_the_reactants_eV": {"rev-vdW-DF2": 2.3, "r²SCAN+rVV10": 2.5, "optB88-vdW": 2.3, "RPBE": 2.3, "range": "0.20 eV, 9% of their mean size (0.20 eV without RPBE)"}, "reaction_energy_eV": {"rev-vdW-DF2": 2.19, "r²SCAN+rVV10": 2.35, "optB88-vdW": 2.2, "RPBE": 2.3, "range": "0.16 eV, 7% of their mean size (0.16 eV without RPBE)", "signs": "agree"}, "rates": {"about": "By transition-state theory, at kT/h over the highest in free energy of the top and the two sides, with no tunnelling, diffusion or count of equivalent paths. Where two fragments meet, a constant is per site, and is to be multiplied by both coverages. The adsorbate's atoms vibrate harmonically on a rigid slab, with imaginary modes and those under 50 cm⁻¹ raised to that, which understates the entropy of what is loosely bound.", "°C": [200, 300, 400], "forward": {"rev-vdW-DF2_zero_point_change_to_the_top_eV": 0.11, "rev-vdW-DF2_prefactor_over_the_top_at_300_°C_per_s": "2.9e+12", "log10_rate_constant_per_s": {"rev-vdW-DF2": [-13.2, -8.7, -5.6], "r²SCAN+rVV10": [-15.4, -10.5, -7.1], "optB88-vdW": [-13.3, -8.8, -5.6], "RPBE": [-13.5, -8.9, -5.6], "range": [2.2, 1.8, 1.5], "range_without_RPBE": [2.2, 1.8, 1.5]}}, "backward": {"rev-vdW-DF2_zero_point_change_to_the_top_eV": -0.01, "rev-vdW-DF2_prefactor_over_the_top_at_300_°C_per_s": "1.1e+13", "log10_rate_constant_per_s": {"rev-vdW-DF2": [12.0, 12.2, 12.4], "r²SCAN+rVV10": [11.6, 11.9, 12.1], "optB88-vdW": [12.0, 12.2, 12.4], "RPBE": [13.0, 13.1, 13.1], "range": [1.4, 1.2, 1.0], "range_without_RPBE": [0.4, 0.3, 0.3]}}}, "in_rev-vdW-DF2": {"apart": {"Ta(CH3O)*": "Ta to 5 Si and 2 Ta", "H*": "H to 1 Si and 1 Ta", "Ta*": "Ta to 5 Si and 2 Ta", "CH3OH*": "O to 1 Ta"}, "along_the_path": {"before": {"eV_against_the_top_on_the_structures_mesh": -0.91, "parting_Ta1–O6_Å": 2.22, "forming_O6–H7_Å": 0.98, "bonded": "Ta to 5 Si and 2 Ta"}, "top": {"eV_against_the_top_on_the_structures_mesh": 0.0, "parting_Ta1–O6_Å": 3.22, "forming_O6–H7_Å": 0.98, "bonded": "Ta to 5 Si and 2 Ta"}, "after": {"eV_against_the_top_on_the_structures_mesh": -0.01, "parting_Ta1–O6_Å": 3.54, "forming_O6–H7_Å": 0.98, "bonded": "Ta to 5 Si and 2 Ta; O to 1 Si"}}, "at_the_top": {"bonds_to_the_slab_Å": {"Ta1–Si(s)": [2.44, 2.52, 2.62, 2.63, 2.73], "Ta1–Ta(s)": [3.0, 3.15]}, "own_bonds_Å": {"C2–H3": 1.1, "C2–H4": 1.1, "C2–H5": 1.1, "C2–O6": 1.45, "O6–H7": 0.98}, "bader_charge_e": 0.63, "bader_charges_e": {"Ta1": 0.63, "C2": 0.45, "H3": 0.03, "H4": 0.04, "H5": 0.03, "O6": -1.1, "H7": 0.56}, "work_function_eV": {"clean": 4.94, "with_it": 4.18}, "d_band_centre_of_the_bonded_atoms_when_clean_eV": 0.62, "largest_move_of_a_slab_atom_Å": 0.29, "wavenumbers_cm-1": "26i 45 88 100 118 133 140 153 160 490 959 1047 1128 1309 1416 1438 1449 2935 3008 3046 3530", "structure_Å": "Ta1 0.00 0.00 0.74; C2 -0.27 -3.86 2.97; H3 -0.33 -4.83 2.45; H4 -1.28 -3.48 3.16; H5 0.28 -3.97 3.92; O6 0.38 -2.88 2.13; H7 1.21 -3.26 1.77; Si(s) -0.14 0.16 -1.69; Ta(s) 0.62 2.70 -0.76; Ta(s) -2.52 -0.75 -0.72; Si(s) 1.70 -1.38 -0.69; Si(s) 2.36 0.94 0.05; Si(s) -0.74 -2.51 -0.04; Si(s) -1.77 1.69 0.14"}}, "run_times": ["a search for a fragment's poses with the learned potential PET-MAD (93 atoms): 755 s on 16 vCPUs (AMD EPYC).", "a search for a step's saddles with the learned potential PET-MAD (94 atoms): 1,667 s on 16 vCPUs (AMD EPYC).", "rev-vdW-DF2 search for a saddle and its ends in our DFT code, with the learned potential PET-MAD choosing the steps, 2 runs (94 atoms): 608 to 2,108 s each on 16 vCPUs (AMD EPYC, Intel Xeon).", "rev-vdW-DF2 relaxation of a slab in our DFT code (87 atoms): 36 s on 16 vCPUs (AMD EPYC).", "rev-vdW-DF2 single point on a slab in our DFT code, with a search for lower electronic states, 2 runs (87 atoms): 24 to 328 s each on 16 vCPUs (AMD EPYC).", "r²SCAN+rVV10 single point on a slab in our DFT code, with a search for lower electronic states, 2 runs (87 to 94 atoms): 135 to 198 s each on 16 vCPUs (AMD EPYC).", "optB88-vdW single point on a slab in our DFT code, with a search for lower electronic states, 2 runs (87 to 94 atoms): 43 to 99 s each on 16 vCPUs (AMD EPYC, Intel Xeon).", "RPBE single point on a slab in our DFT code, with a search for lower electronic states, 2 runs (87 to 94 atoms): 48 to 68 s each on 16 vCPUs (AMD EPYC).", "searches for saddles and their ends with a learned potential, and not DFT (94 atoms): 32 s on one shared H100.", "a run of our DFT code that needed more memory (94 atoms): 1,132 s on 16 vCPUs (Intel Xeon).", "rev-vdW-DF2 single point on a slab in our DFT code, with a search for lower electronic states (94 atoms): 487 s on 32 vCPUs (Intel Xeon).", "rev-vdW-DF2 force constants of an adsorbate by finite differences in our DFT code, 2 runs (94 atoms): 384 to 503 s each on 16 vCPUs (AMD EPYC)."]}